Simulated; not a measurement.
{"film": "amorphous In–Ga–Zn oxide (In:Ga:Zn = 2:1:2)", "defect": "one added H", "series": "Added H atoms in amorphous In–Ga–Zn oxide (In:Ga:Zn = 2:1:2), from site to site", "method": "Plane-wave PAW DFT in our DFT code, at the one k-point (¼, ¼, ¼) and at the film's own fixed lattice. r²SCAN found the structures, with the middle of a smooth cutoff at 330 eV in the searches and then at 540 eV. HSE06, DD-PBE0 and HISS are single points at those structures, at 510 eV. DD-PBE0 has 1/ε∞ = 0.265 of exact exchange, by the film's calculated ε∞, and HISS is a double range-separated hybrid. An even number of electrons was relaxed without spin, and then tested for a lower magnetic state in r²SCAN, but in the hybrids only at saddles with a narrow gap. \"HSE06, relaxed\" is no single point, but has each structure converged again in HSE06. At each charge DFT relaxed starting structures about the site, and for a full shell that stayed there a learned potential proposed more. The lowest form at the site was taken, which needn't be the lowest in the cell. Where hops were searched, it then settled, step by step, into any lower minimum that it reaches with its electrons kept, either over less than 0.2 eV or, if that minimum is no hop away, by a way no higher than its lowest hop. Values are for the settled form unless they say otherwise. H was searched throughout one sphere, of radius 3.5 Å about an O, so its forms lie at different places. At +1 it's a hydroxyl. At −1 it was searched as H⁻ on metal, and separately as a hydroxyl beside two electrons that metals trap within 4.2 Å of the H, and a level takes the lower of those in each method unless it says otherwise. That second search mostly began by drawing two metals together as the O between them made way. It had no learned potential, hops or settling, so how fast its form arises is unknown, and charge 0 wasn't started from it. A hop moves an O or H by over 1.5 Å to another site, or changes what an H is bonded to. It keeps any trapped electrons at every minimum and saddle on its way, and in r²SCAN has a barrier back of at least 0.15 eV. Its barrier is r²SCAN's highest saddle over the start, with no zero-point energy or correction for images. Where it has several, those within 0.1 eV of that one were tested too, and some lower ones, as where its prefactor is large. Its rate adds the waiting time over any of them that lengthens the wait by a quarter or more in some method. An untested one may still be the slowest. A rate is along that one way, and counts no time in any minimum but the start. A hop's end may fall further. A single hop may be undone, so these aren't the activation energies of diffusion. Climbing-image nudged elastic bands (NEBs) ran towards the likeliest neighbouring minima. A saddle was sought at each hump, and any that converged was relaxed down both sides, until saddles, or NEBs with no hump, joined the two ends, or a few rounds had run. The lowest hops found are given, with each sort of end in turn. Rates are from harmonic transition-state theory with quantum modes and no thermal expansion, times Skodje and Truhlar's tunnelling factor for a parabolic barrier. A prefactor is one saddle's rate divided by exp(−barrier/kT), so it includes the zero-point energy, which the barrier leaves out. Every method's rate has r²SCAN's prefactor, in which any other mode within 15 cm⁻¹ of zero counts as 15. The modes are the whole cell's, at the lower cutoff. Structures and charges are r²SCAN's. In, Ga and Zn count as bonded to O within 2.65, 2.35 and 2.5 Å, and to H within 2.45, 2.2 and 2.25. A bond to O is broken or made if it passes that by 0.15 Å on both sides. Coordinates are in Å from the O, the vacant site, the H or the middle of two H.", "film's_making": "The film is modelled by 7 cubic, periodic and stoichiometric cells of 161 atoms, with no surface and no hydrogen of their own. A learned potential cooled each from a melt, at 10 K/ps from 1,900 to 700 K, at no pressure. 1 more of this film's cells was dropped for beginning to crystallise. r²SCAN relaxed the cells to zero pressure, though a cube keeps a shear stress of about 1 GPa, and aged them: it put a vacancy (neutral, and +2) or a proton at each O, or a hydride beside each metal atom, relaxed, undid that and relaxed again, and kept any form that was over 0.04 eV lower with no O–O or metal–metal bond. A wider search can still find lower ones. A sputtered or ALD film isn't made so, and its structure may differ.", "known_errors": "At 34 sites r²SCAN's search was repeated with twice the effort and another seed. Of their 50 lowest barriers, 37 stayed within 0.05 eV. The rest moved by a median of 24%, and three several-fold, mostly as the defect began in another form. At the full cutoff and with opposite finite differences, 12 hops' r²SCAN prefactors moved by 0.08 of a decade (root mean square; 20%), but the harmonic approximation itself wasn't tested. Converged again in cells eight times as large, in r²SCAN at the lower cutoff, 61 barriers moved by 0.10 eV (root mean square; 12% of their mean), and most where the defect rearranges the film widely. Nine more had saddles whose filled level lay over r²SCAN's conduction edge or within 0.3 eV of it, and at least four of those ionised. Even with their electrons kept at the defect, the nine fell by 25% on average (17% in HSE06 at those structures), and two by over 75%. At the same structures, 31 r²SCAN barriers differed in VASP by 0.05 eV (root mean square; 6%). Against the RPA at the same structures, 36 barriers of defects with H were on average 12% lower in r²SCAN, and 7 to 8% in HSE06 and DD-PBE0, while HISS's scattered by 12%. For 24 of bare vacancies, the root mean square difference was 5% in HSE06 and DD-PBE0, 10% in r²SCAN and 14% in HISS. ", "lab_check": "We found no measurement of single hops in a film, or of H⁻'s, so only H⁺'s long-range diffusion was tested. For H⁺ in crystalline In₂O₃, HSE06's diffusivity at 450 °C was 6 times the measured one, within our bar of 30 times, but its activation energy was 44% (0.21 eV) too high, which misses our bar of 25%. In amorphous InGaZnO₄, HSE06's diffusivity (a geometric mean of eight cells) was off from four measured ones by a factor of 12 (from the logarithms' root mean square), within the bar of 30, being about 12 times too low at 100 °C and 19 times too high at 400. Its activation energy was 54% (0.44 eV) over the slope through those four, which misses the bar of 25%, and the other methods' were 46 to 68% over. The search was widened after the first comparison, in which HSE06 had a factor of 14 and 61%. The four are from one study, by way of a later paper's figure, of films rich in H whose ratio we took to be 1:1:1, and don't lie on one line: deuterium's slope up to 200 °C is 0.89 eV, and H's from 300 °C is 1.29. In crystalline ZnO, where we set no bar as measured slopes disagree, HSE06's diffusivity at 300 °C was about 85 times two measured ones, which traps may lower. Models of films' anneals and transistors' drift that were built on like calculations have missed their tests against measurements.", "cell": {"atoms": "In28 Ga14 Zn28 O91", "side_Å": 12.72, "film's_density_g/cm³": 6.03}, "site": "cell 4, site 157, an O that was chosen at random, apart from its cell's others", "charges": [{"charge": "+1", "start": {"hydrogen_is": "a hydroxyl", "hydrogen": [{"nearest_O_Å": 0.993, "next_O_Å": 1.82, "between_those_O_Å": 2.79, "nearest_O's_metals": "In at 2.21 Å (6 O), In at 2.32 Å (6 O), In at 2.34 Å (5 O)", "Bader_charge_e": 0.6}]}, "search": "35 relaxations at neighbouring places, 56 NEBs and 60 saddles", "hops": [{"hop": "the proton moves to another O", "saddles_on_the_way": 2, "H_moves_Å": [1.63], "film's_change": {"furthest_move": "In by 0.94 Å", "move_over_0.5_Å": "1 In, 2 O and 3 Zn", "bonds_broken": "1 In–O and 3 Zn–O", "bonds_made": "3 Zn–O"}, "saddle": {"its_unstable_mode_moves_most": "H", "hydrogen": [{"nearest_O_Å": 1.154, "next_O_Å": 1.33, "between_those_O_Å": 2.47, "nearest_O's_metals": "Ga at 1.87 Å (4 O), Ga at 1.93 Å (5 O), Zn at 2.43 Å (5 O)", "Bader_charge_e": 0.62}], "atoms_within_3.5_Å_of_the_moving_H_xyz": "H 0.00 0.00 0.00; O -0.99 -0.03 -0.60; O 1.07 0.21 0.75; In 1.72 1.56 -0.74; Zn 0.19 -0.08 2.50; O 1.94 -0.28 -1.69; Ga -1.71 1.60 -1.35; Ga -1.62 -1.44 -1.64; Zn -2.29 -1.17 1.10; O -0.68 -1.83 2.02; O 0.01 2.55 -1.50; In 2.87 -1.04 0.06; O -1.85 2.64 0.29; O -0.57 -2.92 -1.39; Zn 0.11 -3.23 0.94; Ga -2.06 1.97 1.94; O 1.87 -2.95 -0.07", "imaginary_wavenumber_cm⁻¹": 614}, "end": {"hydrogen_is": "a hydroxyl", "hydrogen": [{"nearest_O_Å": 0.998, "next_O_Å": 1.73, "between_those_O_Å": 2.69, "nearest_O's_metals": "Zn at 2.10 Å (4 O), In at 2.24 Å (4 O), In at 2.34 Å (6 O)", "Bader_charge_e": 0.61}]}, "end_over_the_start_eV": {"r²SCAN": 0.29, "HSE06": 0.25, "DD-PBE0": 0.24, "HISS": 0.18, "HSE06, relaxed": 0.23}, "barrier_eV": {"r²SCAN": 0.55, "HSE06": 0.55, "DD-PBE0": 0.56, "HISS": 0.54, "HSE06, relaxed": 0.54}, "barrier's_range_across_methods": {"eV": 0.01, "percent_of_their_mean": 2}, "zero-point_change_eV": -0.09, "rates": {"100 °C": {"prefactor_THz": 71.0, "log10_of_the_rate_per_second": {"r²SCAN": 6.4, "HSE06": 6.4, "DD-PBE0": 6.3, "HISS": 6.5, "HSE06, relaxed": 6.5}, "range_in_decades": 0.2, "H's_rate_over_D's": 3.4}, "250 °C": {"prefactor_THz": 28.0, "log10_of_the_rate_per_second": {"r²SCAN": 8.1, "HSE06": 8.1, "DD-PBE0": 8.1, "HISS": 8.2, "HSE06, relaxed": 8.2}, "range_in_decades": 0.1, "H's_rate_over_D's": 2.4}, "400 °C": {"prefactor_THz": 17.0, "log10_of_the_rate_per_second": {"r²SCAN": 9.1, "HSE06": 9.1, "DD-PBE0": 9.1, "HISS": 9.2, "HSE06, relaxed": 9.1}, "range_in_decades": 0.1, "H's_rate_over_D's": 2.0}}}, {"hop": "the proton moves to another O", "saddles_on_the_way": 2, "H_moves_Å": [3.71], "film's_change": {"furthest_move": "In by 0.93 Å", "move_over_0.5_Å": "2 In and 3 O", "bonds_broken": "2 In–O and 1 Zn–O", "bonds_made": "2 In–O and 1 Zn–O"}, "saddle": {"its_unstable_mode_moves_most": "H", "hydrogen": [{"nearest_O_Å": 1.213, "next_O_Å": 1.23, "between_those_O_Å": 2.44, "nearest_O's_metals": "In at 2.15 Å (5 O), In at 2.20 Å (5 O), In at 2.26 Å (6 O)", "Bader_charge_e": 0.59}], "atoms_within_3.5_Å_of_the_moving_H_xyz": "H 0.00 0.00 0.00; O -1.06 -0.44 -0.39; O 1.06 0.32 0.55; In -0.63 -1.79 1.22; Zn 2.02 -0.95 -0.80; In -2.00 1.12 0.83; O -0.52 2.49 0.33; In 1.36 2.05 -0.74; O 0.98 -2.43 0.00; In -1.08 -1.01 -2.58; O -1.84 -0.28 2.34; O 1.11 -1.29 -2.70; In 2.07 0.02 2.44; O 2.63 0.75 -1.77; O 0.57 -1.48 2.91; O -1.44 1.08 -2.85", "imaginary_wavenumber_cm⁻¹": 921}, "end": {"hydrogen_is": "a hydroxyl", "hydrogen": [{"nearest_O_Å": 1.005, "next_O_Å": 1.58, "between_those_O_Å": 2.53, "nearest_O's_metals": "In at 2.12 Å (6 O), Zn at 2.15 Å (5 O), In at 2.34 Å (6 O)", "Bader_charge_e": 0.63}]}, "end_over_the_start_eV": {"r²SCAN": -0.43, "HSE06": -0.5, "DD-PBE0": -0.5, "HISS": -0.58, "HSE06, relaxed": -0.49}, "barrier_eV": {"r²SCAN": 0.65, "HSE06": 0.65, "DD-PBE0": 0.65, "HISS": 0.68, "HSE06, relaxed": 0.65}, "barrier's_range_across_methods": {"eV": 0.03, "percent_of_their_mean": 4}, "zero-point_change_eV": -0.1, "other_saddles_that_slow_it": [{"over_r²SCAN's_highest_eV": {"r²SCAN": -0.04, "HSE06": -0.06, "DD-PBE0": -0.07, "HISS": -0.13}, "imaginary_wavenumber_cm⁻¹": 244, "zero-point_change_eV": -0.01, "prefactor_THz": {"100 °C": 5.1, "250 °C": 5.4, "400 °C": 5.6}}], "rates": {"100 °C": {"prefactor_THz": 100.0, "log10_of_the_rate_per_second": {"r²SCAN": 4.5, "HSE06": 4.6, "DD-PBE0": 4.7, "HISS": 4.7, "HSE06, relaxed": 4.6}, "range_in_decades": 0.3, "H's_rate_over_D's": 1.7}, "250 °C": {"prefactor_THz": 34.0, "log10_of_the_rate_per_second": {"r²SCAN": 6.8, "HSE06": 6.9, "DD-PBE0": 6.9, "HISS": 6.9, "HSE06, relaxed": 6.8}, "range_in_decades": 0.1, "H's_rate_over_D's": 1.7}, "400 °C": {"prefactor_THz": 20.0, "log10_of_the_rate_per_second": {"r²SCAN": 8.0, "HSE06": 8.1, "DD-PBE0": 8.1, "HISS": 8.1, "HSE06, relaxed": 8.1}, "range_in_decades": 0.1, "H's_rate_over_D's": 1.6}}, "notes": ["Its rates, and H's over D's (in r²SCAN), count the other saddle given too, while the barrier and the prefactor beside them are those of r²SCAN's highest alone. A height over it is from single points at both saddles, as the search left them, with spin tested only at a narrow gap. Relaxed HSE06 takes HSE06's."]}, {"hop": "the proton moves to another O", "saddles_on_the_way": 2, "H_moves_Å": [3.2], "film's_change": {"furthest_move": "Zn by 1.00 Å", "move_over_0.5_Å": "1 Zn, 3 O and 1 In", "bonds_broken": "1 In–O and 3 Zn–O", "bonds_made": "1 In–O, 1 Ga–O and 2 Zn–O"}, "saddle": {"its_unstable_mode_moves_most": "H", "hydrogen": [{"nearest_O_Å": 1.214, "next_O_Å": 1.24, "between_those_O_Å": 2.41, "nearest_O's_metals": "In at 2.21 Å (6 O), In at 2.26 Å (5 O), In at 2.26 Å (6 O)", "Bader_charge_e": 0.59}], "atoms_within_3.5_Å_of_the_moving_H_xyz": "H 0.00 0.00 0.00; O -0.08 -0.89 0.82; O -0.03 0.56 -1.11; In 0.30 -1.70 -1.26; In -0.67 0.70 2.30; In -1.73 1.80 -1.05; O 0.83 2.01 1.78; O -2.16 1.51 1.06; In 2.69 1.51 0.84; Zn 0.90 0.75 -2.99; O 2.43 -0.22 2.13; In 0.92 -1.94 2.49; O 2.49 -1.76 -1.27; O -1.75 -1.71 -2.31", "imaginary_wavenumber_cm⁻¹": 1035}, "end": {"hydrogen_is": "a hydroxyl", "hydrogen": [{"nearest_O_Å": 1.005, "next_O_Å": 1.59, "between_those_O_Å": 2.57, "nearest_O's_metals": "In at 2.10 Å (5 O), In at 2.17 Å (6 O)", "Bader_charge_e": 0.6}]}, "end_over_the_start_eV": {"r²SCAN": -0.41, "HSE06": -0.47, "DD-PBE0": -0.47, "HISS": -0.54, "HSE06, relaxed": -0.47}, "barrier_eV": {"r²SCAN": 0.73, "HSE06": 0.76, "DD-PBE0": 0.78, "HISS": 0.82, "HSE06, relaxed": 0.76}, "barrier's_range_across_methods": {"eV": 0.09, "percent_of_their_mean": 11}, "zero-point_change_eV": -0.13, "other_saddles_that_slow_it": [{"over_r²SCAN's_highest_eV": {"r²SCAN": -0.13, "HSE06": -0.18, "DD-PBE0": -0.19, "HISS": -0.27}, "imaginary_wavenumber_cm⁻¹": 244, "zero-point_change_eV": -0.01, "prefactor_THz": {"100 °C": 5.1, "250 °C": 5.4, "400 °C": 5.6}}], "rates": {"100 °C": {"prefactor_THz": 350.0, "log10_of_the_rate_per_second": {"r²SCAN": 4.3, "HSE06": 4.1, "DD-PBE0": 4.0, "HISS": 3.5, "HSE06, relaxed": 4.2}, "range_in_decades": 0.8, "H's_rate_over_D's": 3.0}, "250 °C": {"prefactor_THz": 91.0, "log10_of_the_rate_per_second": {"r²SCAN": 6.6, "HSE06": 6.5, "DD-PBE0": 6.4, "HISS": 6.0, "HSE06, relaxed": 6.6}, "range_in_decades": 0.6, "H's_rate_over_D's": 2.1}, "400 °C": {"prefactor_THz": 47.0, "log10_of_the_rate_per_second": {"r²SCAN": 7.9, "HSE06": 7.8, "DD-PBE0": 7.8, "HISS": 7.5, "HSE06, relaxed": 7.9}, "range_in_decades": 0.4, "H's_rate_over_D's": 1.8}}, "notes": ["Its rates, and H's over D's (in r²SCAN), count the other saddle given too, while the barrier and the prefactor beside them are those of r²SCAN's highest alone. A height over it is from single points at both saddles, as the search left them, with spin tested only at a narrow gap. Relaxed HSE06 takes HSE06's."]}], "notes": ["It also shifts to and from a neighbouring place, over less than 0.2 eV and with too low a barrier back to count as a hop."]}, {"charge": "−1", "start": {"hydrogen_is": "H on metal", "hydrogen": [{"nearest_O_Å": 2.352, "its_metals": "Ga at 1.74 Å (4 O), Ga at 1.76 Å (4 O)", "Bader_charge_e": -0.48}]}, "search": "22 relaxations at neighbouring places, 15 NEBs and 20 saddles", "ionising": "It can give electrons to the conduction band, as it becomes a hydroxyl. In r²SCAN the lowest such way found has its top 0.70 eV over the start. That is only an upper bound, and has no rate, since the band lies well over its true edge at this k-point.", "hops": [{"hop": "H moves among the metals", "saddles_on_the_way": 2, "H_moves_Å": [3.15], "film's_change": {"furthest_move": "O by 0.75 Å", "move_over_0.5_Å": "2 O and 1 Zn", "bonds_broken": "1 Zn–O", "bonds_made": "2 Zn–O"}, "saddle": {"its_unstable_mode_moves_most": "H", "hydrogen": [{"nearest_O_Å": 2.419, "its_metals": "Zn at 1.62 Å (4 O)", "Bader_charge_e": -0.44}], "atoms_within_3.5_Å_of_the_moving_H_xyz": "H 0.00 0.00 0.00; Zn 1.11 0.14 -1.17; Ga 1.65 -0.16 1.71; O -0.03 0.01 2.42; O 0.69 -2.01 -1.22; O -1.71 1.89 0.32; Ga -1.07 1.46 1.93; O 0.87 2.22 -1.21; O 2.70 0.28 0.26; In -1.44 -2.17 -0.95; O -2.69 -0.94 0.72; Zn -1.53 -1.48 2.26; O -2.37 -0.73 -2.00; O -0.91 -2.94 0.89; Ga -0.89 2.90 -1.08; O 2.02 -2.02 1.63; In -3.21 0.67 -0.58; Zn 1.00 -3.22 0.42", "imaginary_wavenumber_cm⁻¹": 173}, "end": {"hydrogen_is": "H on metal", "hydrogen": [{"nearest_O_Å": 2.449, "its_metals": "Zn at 1.62 Å (4 O), In at 2.13 Å (5 O)", "Bader_charge_e": -0.46}]}, "end_over_the_start_eV": {"r²SCAN": 0.13, "HSE06": 0.2, "DD-PBE0": 0.21, "HISS": 0.32, "HSE06, relaxed": 0.19}, "barrier_eV": {"r²SCAN": 0.31, "HSE06": 0.39, "DD-PBE0": 0.39, "HISS": 0.51, "HSE06, relaxed": 0.38}, "barrier's_range_across_methods": {"eV": 0.19, "percent_of_their_mean": 49}, "zero-point_change_eV": -0.07, "other_saddles_that_slow_it": [{"over_r²SCAN's_highest_eV": {"r²SCAN": -0.1, "HSE06": -0.12, "DD-PBE0": -0.12, "HISS": -0.12}, "imaginary_wavenumber_cm⁻¹": 118, "zero-point_change_eV": -0.06, "prefactor_THz": {"100 °C": 17.0, "250 °C": 13.0, "400 °C": 12.0}}], "rates": {"100 °C": {"prefactor_THz": 39.0, "log10_of_the_rate_per_second": {"HSE06": 8.4, "DD-PBE0": 8.2, "HISS": 6.7, "HSE06, relaxed": 8.4}, "range_in_decades": 1.7, "H's_rate_over_D's": 1.4}, "250 °C": {"prefactor_THz": 27.0, "log10_of_the_rate_per_second": {"HSE06": 9.7, "DD-PBE0": 9.6, "HISS": 8.5, "HSE06, relaxed": 9.7}, "range_in_decades": 1.2, "H's_rate_over_D's": 1.2}, "400 °C": {"prefactor_THz": 23.0, "log10_of_the_rate_per_second": {"HSE06": 10.4, "DD-PBE0": 10.3, "HISS": 9.5, "HSE06, relaxed": 10.4}, "range_in_decades": 0.9, "H's_rate_over_D's": 1.2}}, "notes": ["At the saddle, in r²SCAN, the highest filled level lies over the conduction edge or within 0.3 eV of it, so in a larger cell the band may take its electrons.", "Its rates, and H's over D's (in r²SCAN), count the other saddle given too, while the barrier and the prefactor beside them are those of r²SCAN's highest alone. A height over it is from single points at both saddles, as the search left them, with spin tested only at a narrow gap. Relaxed HSE06 takes HSE06's."]}, {"hop": "H moves among the metals", "saddles_on_the_way": 1, "H_moves_Å": [2.3], "film's_change": {"furthest_move": "O by 1.40 Å", "move_over_0.5_Å": "2 O and 3 Zn", "bonds_broken": "3 Zn–O", "bonds_made": "4 Zn–O"}, "saddle": {"its_unstable_mode_moves_most": "H", "hydrogen": [{"nearest_O_Å": 2.321, "its_metals": "Ga at 1.59 Å (4 O)", "Bader_charge_e": -0.41}], "atoms_within_3.5_Å_of_the_moving_H_xyz": "H 0.00 0.00 0.00; Ga 0.34 -1.40 -0.68; O -1.82 1.40 0.33; O 1.61 1.63 -0.60; Ga -2.26 0.00 -0.80; O 1.52 -1.51 1.07; O -1.46 -1.61 -1.16; In 2.40 0.51 0.98; O 1.35 -1.03 -2.27; Zn 0.06 -1.62 2.37; O 1.03 1.85 2.28; O -1.25 -0.37 2.98; In 0.85 3.11 0.65; In 1.72 1.12 -2.62; Zn -2.78 0.34 1.88; O 0.75 -3.32 -0.78", "imaginary_wavenumber_cm⁻¹": 66}, "end": {"hydrogen_is": "H on metal", "hydrogen": [{"nearest_O_Å": 2.348, "its_metals": "Ga at 1.67 Å (4 O), Zn at 1.80 Å (4 O)", "Bader_charge_e": -0.46}]}, "end_over_the_start_eV": {"r²SCAN": 0.31, "HSE06": 0.35, "DD-PBE0": 0.36, "HISS": 0.44, "HSE06, relaxed": 0.35}, "barrier_eV": {"r²SCAN": 0.59, "HSE06": 0.6, "DD-PBE0": 0.6, "HISS": 0.64, "HSE06, relaxed": 0.6}, "barrier's_range_across_methods": {"eV": 0.05, "percent_of_their_mean": 8}, "zero-point_change_eV": -0.04, "rates": {"100 °C": {"prefactor_THz": 37.0, "log10_of_the_rate_per_second": {"r²SCAN": 5.6, "HSE06": 5.5, "DD-PBE0": 5.5, "HISS": 4.9, "HSE06, relaxed": 5.4}, "range_in_decades": 0.7, "H's_rate_over_D's": 1.1}, "250 °C": {"prefactor_THz": 34.0, "log10_of_the_rate_per_second": {"r²SCAN": 7.8, "HSE06": 7.8, "DD-PBE0": 7.8, "HISS": 7.3, "HSE06, relaxed": 7.7}, "range_in_decades": 0.5, "H's_rate_over_D's": 1.0}, "400 °C": {"prefactor_THz": 33.0, "log10_of_the_rate_per_second": {"r²SCAN": 9.1, "HSE06": 9.1, "DD-PBE0": 9.0, "HISS": 8.7, "HSE06, relaxed": 9.0}, "range_in_decades": 0.4, "H's_rate_over_D's": 1.0}}}]}], "note_on_the_runs": "A run of rough relaxations has up to four, with the time of all and the steps of the longest.", "run_times": ["rough r²SCAN relaxations of a search, in our DFT code, 16 runs (162 atoms): 140 to 443 s each on 8 vCPUs (AMD EPYC, Intel Xeon).", "rough r²SCAN bands, with their saddles and descents, in our DFT code, 71 runs (162 atoms): 91 to 2,021 s each on 8 vCPUs (AMD EPYC, Intel Xeon).", "r²SCAN saddle search and single point, in our DFT code, 6 runs (162 atoms): 344 to 696 s each on 8 vCPUs (AMD EPYC).", "single points in HSE06, DD-PBE0, HISS, with the search for lower states, in our DFT code, 10 runs (162 atoms): 36 to 101 s each on one H200.", "HSE06 saddle search and single point, in our DFT code, 5 runs (162 atoms): 25 to 41 s each on one H200.", "r²SCAN relaxation and single point, in our DFT code, 5 runs (162 atoms): 224 to 284 s each on 8 vCPUs (AMD EPYC).", "HSE06 relaxation and single point, in our DFT code, 5 runs (162 atoms): 21 to 31 s each on one H200.", "the whole cell's rough r²SCAN force constants, by finite differences, in our DFT code, 7 runs (162 atoms): 179 to 215 s each on one H200.", "the whole cell's rough r²SCAN force constants, by finite differences, in our DFT code, 2 runs (162 atoms): 182 to 207 s each on one H100.", "single points in r²SCAN, HSE06, DD-PBE0, HISS, with the search for lower states, in our DFT code, 6 runs (162 atoms): 42 to 121 s each on one H100."]}